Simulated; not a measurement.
{"formula": "La2Pd5Al3", "space_group": "Ibam", "property": "relaxed structure and formation energy", "method": {"name": "r²SCAN", "program": "dft", "known_error": "On alloys and other crystals with few anions or none in our tests, it missed measured formation enthalpies by 0.05 eV per atom and volumes by 1.5% on average. Its competing phases and elements may have used any of our builds. Put on one zero, their energies agreed within 0.13 meV per atom in nine of ten, but about one magnetic run in fifty ended in another state."}, "notes": ["A learned potential took the relaxation's first steps, and DFT finished it. No distortion of lower symmetry was looked for, except any that an order of spins or orbitals brings, so the crystal may be unstable against one.", "The hull is built from a list of measured and predicted phases of these elements, in the same method. Most of those were relaxed by a learned potential and then loosely by DFT, which in a few left the potential's cell as it was.", "In our tests the cohesive energies of 22 transition metals missed by 0.4 eV per atom on average, and a compound carries its elements' errors in proportion.", "The states at the Fermi level are averaged over about 0.1 eV.", "A label such as Pd1 counts that element's sites, in the structure's order.", "The formation energy is relative to double hcp La, fcc Pd (ferromagnetic in r²SCAN, unlike the real metal; the moments lower that metal by about 10 meV per Pd atom) and fcc Al.", "Our list of phases has no other structure of this formula, so none was compared."], "values": {"formation_energy_eV_per_atom": -0.865, "energy_above_hull_meV_per_atom": 46, "cohesive_energy_eV_per_atom": 4.78, "band_gap_eV": 0.0, "states_at_fermi_level_per_eV_per_atom": 0.53, "unenhanced_sommerfeld_coefficient_mJ_per_K2_per_mol_of_atoms": 1.26, "density_g_per_cm3": 7.6, "volume_Å3_per_atom": 19.46, "magnetic_order": "none", "dimensions_of_bonding": 3, "is_polar": false, "nearest_neighbours_Å": {"Pd–Al": 2.49, "La–Pd": 2.97}, "neighbours": {"La": "10 Pd at 2.97 to 3.43 Å and 3 Al (1 at 3.30 and 2 at 3.33 Å)", "Pd1": "4 Al at 2.49 Å, 2 Pd at 3.01 Å and 4 La at 3.31 Å", "Pd2": "3 Al (2 at 2.49 and 1 at 2.63 Å), 4 Pd (2 at 2.79 and 2 at 3.01 Å) and 4 La (2 at 3.40 and 2 at 3.43 Å) [1 more Pd at 3.37 Å]", "Pd3": "3 Al (1 at 2.54 and 2 at 2.66 Å), 2 Pd at 2.79 Å and 4 La (1 at 2.97, 2 at 3.22 and 1 at 3.28 Å)", "Al1": "6 Pd (2 at 2.63 and 4 at 2.66 Å) and 2 Al at 3.01 Å", "Al2": "5 Pd (4 at 2.49 and 1 at 2.54 Å) and 3 La (1 at 3.30 and 2 at 3.33 Å)"}, "lowest_mixture_of_other_formulas": [{"formula": "LaPd3Al2", "space_group": "Pnma", "share_of_atoms": 0.6, "formation_energy_eV_per_atom": -0.915, "structure_is_from": "OQMD"}, {"formula": "LaPd2Al", "space_group": "Pnma", "share_of_atoms": 0.4, "formation_energy_eV_per_atom": -0.905, "structure_is_by_analogy": true}], "energy_above_that_mixture_meV_per_atom": 46}, "structure": {"cell": {"a": 10.78, "b": 12, "c": 6.018}, "sites": [["La", "8j", 0.2301, 0.1332, 0], ["Pd", "4a", 0, 0, 0.25], ["Pd", "8g", 0, 0.281, 0.25], ["Pd", "8j", 0.172, 0.4017, 0], ["Al", "4b", 0.5, 0, 0.25], ["Al", "8j", 0.0971, 0.8599, 0]], "relaxed_in": "r²SCAN", "before_relaxation": {"source": "a calculated one from the Alexandria database", "space_group": "Ibam", "cell": {"a": 10.874, "b": 12.123, "c": 5.98}, "sites": [["La", "8j", 0.2281, 0.1353, 0], ["Pd", "4a", 0, 0, 0.25], ["Pd", "8g", 0, 0.2838, 0.25], ["Pd", "8j", 0.1745, 0.4042, 0], ["Al", "4b", 0.5, 0, 0.25], ["Al", "8j", 0.0966, 0.8589, 0]]}}, "notes_on_the_results": {"notes": ["The relaxed crystal is itself among the listed phases, one from Alexandria.", "No lower state came from starting with parallel spins."]}, "run_times": {"relaxation_and_ground_state": ["The learned potential PET-MAD, first guess at the structure, which DFT may not use (20 atoms): 18 s on 4 vCPUs (Intel Xeon).", "r²SCAN single point, 2 runs (20 atoms): 31 s (96 k-points, light settings) and 92 s (32 k-points, spin-polarised) on 4 vCPUs (Intel Xeon).", "r²SCAN single point, 3 runs (20 atoms): from 19 s (96 k-points, spin-polarised, light settings) to 22 s (288 k-points) on 16 vCPUs (Intel Xeon), summing to 61 s.", "r²SCAN relaxation, 2 runs (20 atoms, 7 steps): 35 s (135 k-points) and 89 s (288 k-points) on 16 vCPUs (Intel Xeon).", "r²SCAN single point with band energies (20 atoms, 144 k-points, bands at 117 k-points): 41 s on 16 vCPUs (Intel Xeon).", "Together these used 70 vCPU-minutes."]}}